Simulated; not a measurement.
{"formula": "C24H24N4O4Si", "space_group": "P-1", "property": "effective masses", "method": {"name": "r²SCAN+rVV10 without spin–orbit coupling or phonons, as the bare bands' conductivity masses, averaged over each edge's carriers at 300 K", "program": "The DFT code and BoltzTraP2 26.3.1"}, "notes": ["A carrier's mass is the harmonic mean over directions.", "The distance to the next band is the least at one k-point, among the states within 0.1 eV of the edge.", "A density-of-states mass gives the effective density of states at 300 K, and can lie under the conductivity mass where a band isn't parabolic.", "Coordinates of k are in the reciprocal axes of the conventional cell.", "The remaining notes are on the crystal's structure and ground state.", "In a crystal of molecules, the gap in r²SCAN+rVV10 was typically 35 to 45% narrower than by G₀W₀ in our tests."], "values": {"electron_mass_mₑ": 9.2, "electron_masses_by_direction_mₑ": {"at 5° from the normal to the ab plane": 3.6, "at 17° from b": 35, "at 17° from the normal to the bc plane": 41}, "electron_density_of_states_mass_mₑ": 11, "effective_density_of_conduction_states_at_300_K_per_cm3": 9e+20, "conduction_bottom_at": "near k = (−0.31, 0.29, 0.03)", "distance_to_the_next_conduction_band_eV": 0.0, "hole_mass_mₑ": 13, "hole_masses_by_direction_mₑ": {"at 16° from the normal to the ac plane": 7.5, "at 19° from a": 14, "at 12° from c": 48}, "hole_density_of_states_mass_mₑ": 12, "effective_density_of_valence_states_at_300_K_per_cm3": 1e+21, "valence_top_at": "near k = (0.38, 0.22, −0.17)", "distance_to_the_next_valence_band_eV": 0.01}, "structure": {"cell": {"a": 7.572, "b": 8.728, "c": 8.982, "alpha": 80.79, "beta": 90.78, "gamma": 66.68}, "sites": [["N", "2i", 0.0254, 0.1887, 0.0406], ["N", "2i", 0.2313, 0.9439, 0.8942], ["H", "2i", 0.165, 0.0624, 0.3744], ["H", "2i", 0.1691, 0.3466, 0.3697], ["H", "2i", 0.1906, 0.8766, 0.62], ["H", "2i", 0.2157, 0.4352, 0.6121], ["H", "2i", 0.199, 0.6364, 0.3887], ["H", "2i", 0.2497, 0.2451, 0.8547], ["H", "2i", 0.3216, 0.3534, 0.0946], ["H", "2i", 0.3683, 0.7211, 0.4257], ["H", "2i", 0.3942, 0.1357, 0.1751], ["H", "2i", 0.4482, 0.526, 0.3592], ["H", "2i", 0.4788, 0.2608, 0.2633], ["H", "2i", 0.4589, 0.4154, 0.8908], ["Si", "1a", 0, 0, 0], ["C", "2i", 0.0422, 0.6837, 0.9101], ["C", "2i", 0.1852, 0.1028, 0.4792], ["C", "2i", 0.1896, 0.2614, 0.4766], ["C", "2i", 0.2018, -0.0028, 0.6166], ["C", "2i", 0.2148, 0.3114, 0.6118], ["C", "2i", 0.2259, 0.0484, 0.752], ["C", "2i", 0.2342, 0.2049, 0.7496], ["C", "2i", 0.289, 0.7474, 0.1935], ["C", "2i", 0.3295, 0.6498, 0.3508], ["C", "2i", 0.3895, 0.8056, 0.9406], ["C", "2i", 0.4101, 0.6985, 0.0819], ["C", "2i", 0.4411, 0.24, 0.1529], ["O", "2i", 0.102, 0.5563, 0.8601], ["O", "2i", 0.1343, 0.8876, 0.1727]], "relaxed_in": "r²SCAN+rVV10", "starting_structure": "a measured one from the Crystallography Open Database"}, "ground_state": {"method": "r²SCAN+rVV10", "program": "dft", "energy_above_hull_meV_per_atom": 201, "magnetic_order": "none"}, "notes_on_the_results": {"notes": ["The remaining notes are on the crystal's structure and ground state.", "Its volume ends 5% smaller than in the measured structure from which it began. The calculation leaves out thermal and zero-point expansion."], "on_the_method": {"known_error": "We have no test on crystals of molecules or on bands as narrow as its electrons' and holes', whose masses depend strongly on the functional, and whose real carriers often hop as small polarons."}}, "run_times": {"this_property": ["r²SCAN+rVV10 single point with band energies, 6 runs (57 atoms, 3×3×3 k-mesh): from 12 s (bands at 2 k-points) to 69 s (bands at 320 k-points) on 16 vCPUs, summing to 3.4 min.", "BoltzTraP2, band interpolation and Boltzmann transport (57 atoms, 5 bands, 375 irreducible k-points): 5 s on 4 vCPUs (Intel Xeon).", "Together these used 54 vCPU-minutes."]}}